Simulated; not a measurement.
{"formula": "Zr9Mo4Ni", "space_group": "P6_3/mmc", "property": "pair of antisites", "of": {"defect": "Mo and Zr on each other's sites", "charge": 0}, "method": {"name": "r²SCAN supercell, relaxed in a fixed cell", "program": "dft", "known_error": "It wasn't checked against measurement; in seven tests a larger cell changed it by up to 0.34 eV, and may change it by more where the two atoms aren't neighbours or leave their sites."}, "notes": ["Two nearby atoms of unlike elements, from among Mo, Ni and Zr, were exchanged in a supercell of 84 atoms that repeats every 12.2 Å, and all atoms were relaxed in the fixed cell.", "An element's sites are numbered in the order in which the structure lists them."], "structure": {"cell": {"a": 8.804, "c": 8.421}, "sites": [["Zr", "6h", 0.5424, 0.0848, 0.25], ["Zr", "12k", 0.1996, 0.3992, 0.0574], ["Mo", "2a", 0, 0, 0], ["Mo", "6h", 0.8901, 0.7802, 0.25], ["Ni", "2c", "1/3", "2/3", 0.25]], "relaxed_in": "r²SCAN", "starting_structure": "a calculated one from the Materials Project"}, "values": {"energy_to_exchange_two_nearby_atoms_eV": 1.52}, "ground_state": {"method": "r²SCAN", "program": "dft", "energy_above_hull_meV_per_atom": 0, "magnetic_order": "none"}, "notes_on_the_results": {"notes": ["The cheapest pair is Mo2–Zr2 (2.93 Å), whose exchange takes 1.52 eV.", "The mean distance to the atoms that were nearest to each site goes from 2.87 to 2.91 Å with Zr on Mo2's site and from 2.61 to 2.50 Å with Mo on Zr2's site.", "A learned potential (PET-OMat) gave DFT its first guesses, and found no other low minimum by pushing the atoms around this pair, leaving aside any in which it goes back. Also relaxed: Mo2–Zr2 (3.10 Å), 0.02 eV higher; Mo2–Zr1 (2.96 Å), 0.20 eV higher; Mo1–Zr2 (3.08 Å), 0.21 eV higher; Mo2–Ni (4.49 Å), 0.39 eV higher; Mo1–Zr1 (4.92 Å), 0.42 eV higher; Mo1–Ni (5.50 Å), 0.66 eV higher. Further pairs were relaxed only with that potential, which puts Ni–Zr2 (2.61 Å) and Ni–Zr1 (3.19 Å) higher, though it can misrank them."]}, "run_times": {"this_property": ["The learned potential PET-OMat, relaxations of a supercell with an antisite pair (84 atoms, 9 defect positions): 25 s on 16 vCPUs (Intel Xeon).", "r²SCAN relaxation in a fixed cell, 8 runs (84 atoms, 3×3×3 k-mesh): from 36 min (3 steps) to 87 min (7 steps) on 16 vCPUs, summing to 9.5 h.", "r²SCAN single point, 14 runs: from 63 s (28 atoms, 324 k-points) to 2.1 h (84 atoms, 3×3×3 k-mesh, spin-polarised) on 16 vCPUs, summing to 16 h.", "r²SCAN single point (28 atoms, 81 k-points): 1.7 min on 4 vCPUs (Intel Xeon).", "r²SCAN single point, 2 runs (84 atoms, 108 k-points): 25 to 42 min each on 32 vCPUs.", "Together these used 447 vCPU-hours.", "Its runs, timed or not, include those on the perfect crystal."]}}